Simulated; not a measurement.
{"formula": "Ni3RhAl4", "space_group": "P4/mmm", "property": "Raman spectrum", "method": {"name": "harmonic modes at Γ, from force constants by perturbation theory in r²SCAN", "program": "The DFT code, with our own scripts for the modes and their symmetries", "known_error": "In our tests on 8 metals, half of 23 measured Raman lines were met within 2.1%, but three were 13 to 15% off."}, "notes": ["The lines' areas aren't calculated.", "The k-points can move a metal's low modes far: in our tests a denser mesh raised one by half in one metal, and made a large imaginary one real in another."], "caution": "Some of these results are doubtful; see the notes after them.", "values": {"lines_allowed_by_symmetry": 6, "strongest_line_cm-1": null, "strongest_line_percent_of_area": null, "strongest_line_efficiency_1e-9_per_cm_per_sr": null, "total_efficiency_1e-9_per_cm_per_sr": null, "lines": [{"frequency_cm-1": 124, "symmetry": "Eg", "kinetic_energy_and_motion": "Ni 79%, Al 21%"}, {"frequency_cm-1": 156, "symmetry": "A1g", "kinetic_energy_and_motion": "Ni 91%"}, {"frequency_cm-1": 274, "symmetry": "Eg", "kinetic_energy_and_motion": "Al 97%"}, {"frequency_cm-1": 295, "symmetry": "Eg", "kinetic_energy_and_motion": "Al 82%, Ni 18%"}, {"frequency_cm-1": 345, "symmetry": "A1g", "kinetic_energy_and_motion": "Al 91%"}, {"frequency_cm-1": 402, "symmetry": "A1g", "kinetic_energy_and_motion": "Al 100%"}], "optical_modes_by_where_symmetry_allows_them": {"Raman": "3A1g + 3Eg", "infrared": "4A2u + 4Eu"}}, "structure": {"cell": {"a": 2.901, "c": 11.532}, "sites": [["Ni", "1a", 0, 0, 0], ["Ni", "2g", 0, 0, 0.2456], ["Rh", "1b", 0, 0, 0.5], ["Al", "2h", 0.5, 0.5, 0.1223], ["Al", "2h", 0.5, 0.5, 0.3668]], "relaxed_in": "r²SCAN", "starting_structure": "a calculated one from the Alexandria database"}, "ground_state": {"method": "r²SCAN", "program": "dft", "energy_above_hull_meV_per_atom": 12, "magnetic_order": "none"}, "notes_on_the_results": {"notes": ["In r²SCAN the crystal has no gap, so any laser would be in resonance.", "A separate calculation of its harmonic spectrum, by frozen waves, found no imaginary mode at its own wavevectors."]}, "run_times": {"this_property": ["r²SCAN DFPT Γ-point phonons with their ground state (8 atoms, 864 k-points): 7.2 min on 16 vCPUs (Intel Xeon)."]}}